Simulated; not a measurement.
{"formula": "Ba3Pd4Sn2", "space_group": "C2/m", "property": "electric field gradients and quadrupole couplings", "method": {"name": "r²SCAN", "program": "our DFT code", "known_error": "In our tests on 74 crystals, 83 quadrupole couplings of various elements lay typically 10% from the measured ones, and within 25% four times in five, though small ones can be far off."}, "notes": ["The gradients are for atoms at rest. Vzz is the tensor's principal value of largest size. A coupling is the size of eQVzz/h, for the isotope's tabulated quadrupole moment Q (Stone, IAEA, INDC(NDS)-0833, 2021). A site's number counts its element's sites in the structure's order.", "Spin–orbit coupling is left out, which can move the gradients at and beside Sn. In our tests it moved some heavy elements' by next to nothing, and Bi's in Bi₂Se₃ by over half."], "caution": "Some of these results are doubtful; see the notes after them.", "values": {"sites": {"Ba1": {"Vzz_1e21_V_per_m2": 7.93, "asymmetry": 0.9, "Vzz_axis": "at 63° to its shortest bond (to Pd)", "isotope": "137Ba", "quadrupole_coupling_size_MHz": 45.3, "highest_NQR_line_MHz": 25.5}, "Ba2": {"Vzz_1e21_V_per_m2": -6.94, "asymmetry": 0.46, "Vzz_axis": "towards a neighbouring Pd", "isotope": "137Ba", "quadrupole_coupling_size_MHz": 39.6, "highest_NQR_line_MHz": 20.5}, "Pd1": {"Vzz_1e21_V_per_m2": 10.8, "asymmetry": 0.61, "isotope": "105Pd", "quadrupole_coupling_size_MHz": 172, "highest_NQR_line_MHz": 48.4}, "Pd2": {"Vzz_1e21_V_per_m2": 7.99, "asymmetry": 0.22, "isotope": "105Pd", "quadrupole_coupling_size_MHz": 128, "highest_NQR_line_MHz": 37.9}, "Sn": {"Vzz_1e21_V_per_m2": 6.04, "asymmetry": 0.93}}}, "structure": {"cell": {"a": 12.624, "b": 4.66, "c": 9.423, "beta": 110.19}, "sites": [["Ba", "2a", 0, 0, 0], ["Ba", "4i", 0.3693, 0, 0.3042], ["Pd", "4i", 0.1755, 0, 0.4411], ["Pd", "4i", 0.2748, 0, 0.9356], ["Sn", "4i", 0.3522, 0, 0.7027]], "relaxed_in": "r²SCAN", "starting_structure": "a calculated one from the Alexandria database"}, "ground_state": {"method": "r²SCAN", "program": "our DFT code", "energy_above_hull_meV_per_atom": 80, "magnetic_order": "none"}, "notes_on_the_results": {"notes": ["The gradient at Pd1 and Pd2 is what is left of large parts that cancel. In our repeats of gradients over 0.3 × 10²¹ V/m² that passed our other checks, our DFT code's and VASP's sizes differed by over a quarter at 3 of 36 sites of Pd and 12 of 55 of Pt.", "At Pd1, Pd2 and Sn, a coarser mesh of k-points may change the gradient by up to a quarter, or by 0.04 × 10²¹ V/m² where it is small.", "Where the asymmetry is near 1, Vzz's sign and axis say little.", "The remaining notes are on the crystal's structure and ground state.", "Another structure of this formula, one from Alexandria in space group C2/m too but with its atoms arranged differently, lies 34 meV per atom below the crystal."]}, "run_times": {"this_property": ["Our DFT code, r²SCAN single point with electric field gradients, 2 runs (9 atoms): 34 s (768 k-points) and 48 s (1,680 k-points) on 16 vCPUs (Intel Xeon)."]}}